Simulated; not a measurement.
{"formula": "Sc5Ir4In", "space_group": "P4/mmm", "property": "orbital make-up of the electronic states", "method": {"name": "r²SCAN, with Löwdin's projections of the states", "program": "our DFT code", "known_error": "In our tests on 61 crystals, our DFT code and VASP agreed within 0.05 eV on a centre and 1 point on a share nine times in ten, but another choice of orbitals often changes a share by 10 to 60% of itself, and typically moves a centre by 0.1 eV, or by 0.3 for an early metal's d and 0.7 for a metal's p."}, "notes": ["Our DFT code projects the states on free atoms' orbitals, made orthogonal by Löwdin's method, and our own script averages over energy, so counts and shares are approximate.", "A shell's centre is the mean energy of the middle 80% of its filled states, over all its element's atoms, and its marks are the means around their 10% and 90% points. Its count includes its share of the bonds, so a formally empty shell has one too.", "Energies are from the Fermi level, and states are counted down to −12 eV, or −17 for Sc 3d, In 5s and In 5p. A shell may have gaps between its marks, so its centre is a mean and needn't be a level. Weight in a distant band can pull a mark far out, and the centre too.", "Densities of states are of both spins, and are converged to about 5%, except beside narrow peaks and in dips. Those at the Fermi level are averaged over about 0.1 eV, so beside a steep edge they take in its tail.", "The rest of the states lies in shells that aren't named, such as most elements' outer s, or in no orbital, as between the atoms. Most metals' empty p shells aren't projected on, so their neighbours' counts and shares take in part of that weight.", "The d shell of Sc is wide enough to take in part of the neighbours' states, so its weight in the filled states and at the Fermi level can be too high.", "These states are calculated without spin–orbit coupling, which would split In 5p and Ir 5d."], "values": {"filled_shells": {"Sc 3d": {"electrons_per_atom": 1.9, "centre_eV": -2.79, "lower_mark_eV": -4.8, "upper_mark_eV": -0.7}, "Ir 5d": {"electrons_per_atom": 8.1, "centre_eV": -3.09, "lower_mark_eV": -4.5, "upper_mark_eV": -1.7}, "In 5s": {"electrons_per_atom": 1.2, "centre_eV": -5.79, "lower_mark_eV": -8.2, "upper_mark_eV": -2.5}, "In 5p": {"electrons_per_atom": 2.5, "centre_eV": -2.55, "lower_mark_eV": -6.4, "upper_mark_eV": -0.6}}, "states_at_the_fermi_level_per_eV_per_atom": 0.23, "mean_states_per_eV_per_atom_in_ranges_from_the_fermi_level": {"−1.5 to 0 eV": 0.41, "−0.3 to 0 eV": 0.21, "0 to 0.3 eV": 0.31, "0 to 1.5 eV": 0.68}, "shares_at_the_fermi_level_percent": {"Sc 3d": 40, "Ir 5d": 21, "In 5p": 12, "In 5s": 1, "the rest": 25}, "states_at_the_fermi_level_per_eV_per_atom_of_its_element": {"Sc 3d": 0.19, "Ir 5d": 0.12, "In 5s": 0.032, "In 5p": 0.29}}, "structure": {"cell": {"a": 3.151, "c": 18.019}, "sites": [["Sc", "1a", 0, 0, 0], ["Sc", "2g", 0, 0, 0.1836], ["Sc", "2g", 0, 0, 0.3685], ["Ir", "2h", 0.5, 0.5, 0.0921], ["Ir", "2h", 0.5, 0.5, 0.2782], ["In", "1d", 0.5, 0.5, 0.5]], "relaxed_in": "r²SCAN", "starting_structure": "a calculated one from the Alexandria database"}, "ground_state": {"method": "r²SCAN", "program": "our DFT code", "energy_above_hull_meV_per_atom": 0, "magnetic_order": "none"}, "notes_on_the_results": {"notes": ["Within 1.5 eV of the Fermi level the density of states, per eV and atom and averaged over about 0.1 eV, is highest (1.01) at +0.90 eV. Within 1.5 eV of the Fermi level it is lowest (0.20) at −0.15 eV."]}, "run_times": {"this_property": ["Our DFT code, r²SCAN single point with density of states (10 atoms, 363 k-points, 1,764-point k-mesh for the density of states): 20 s on 16 vCPUs (AMD EPYC)."]}}